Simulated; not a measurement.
{"material": "Ir(001) on OsO₂(110) (rutile structure)", "family": "metal films on metallic oxides", "design": {"metal": "Ir(001)", "substrate": "OsO2(110)"}, "interface": "Ir(001) on OsO₂(110) (rutile structure)", "metal_structure": "fcc", "model": "A clean film on a clean face, at 0 K. It is strained to a common cell with at least six of its atoms to a layer, and never to a smaller one or a multiple of that, even where the two lattices match, so it usually meets the face at many different sites. The work of adhesion is the work to part them, or twice the metal's surface energy if that is less. The contact angle follows from it by the Young–Dupré equation.", "method": "r²SCAN+rVV10 with PAW at 450 eV, in the DFT code. The learned potential PET-MAD searched for the face's reconstruction and the film's placing, and DFT relaxed the lowest that it found, with the ceramic's lower half held and the film's outer layers rigid. There is no dipole correction. Each material's crystal and surface energy, and an insulator's band edges, were calculated once beforehand, and aren't among this design's timed runs.", "check_against_measurements": {"summary": "No measurement of wetting was found for these crystals, so the values are unchecked. On insulating oxides and halides, the same method's changes were 0.73 J/m² off, against 0.84 for predicting none.", "properties": {}}, "caution": "Some of these results are doubtful; see the notes after them.", "work_of_adhesion_J_per_m2": 2.67, "work_to_part_J_per_m2": 2.67, "work_to_part_before_sides_relax_J_per_m2": 3.71, "work_to_part_by_PET_MAD_J_per_m2": 1.92, "given_back_as_sides_relax_J_per_m2": {"film": 0.41, "ceramic": 0.62}, "contact_angle_degrees": 104, "metal_surface_energy_J_per_m2": 3.55, "ceramic_surface_energy_mean_of_both_faces_J_per_m2": 2.04, "first_layer_above_highest_ceramic_atom_angstrom": 1.6, "first_layer_to_nearest_ceramic_atom": {"Ir–O": {"least_angstrom": 1.95, "mean_angstrom": 2.54, "film_atoms": 11, "film_atoms_near_the_least": 5, "near_means_within_angstrom": 0.35}, "Ir–Os": {"least_angstrom": 2.37, "mean_angstrom": 3.04, "film_atoms": 11, "film_atoms_near_the_least": 3, "near_means_within_angstrom": 0.35}}, "in_the_top_angstrom_of_a_cell_of_the_bare_face": "1 O", "area_angstrom2": 80.4, "film_principal_strains": [0.0578, -0.0604], "angle_as_laid_between_film_shortest_in_plane_bond_and_face_shortest_repeat_degrees": 23.7, "k_mesh": [4, 2, 1], "crystals": ["OsO₂ is indexed in P42/mnm, with a = 4.453 Å, c = 3.190 Å, as DFT relaxed it. It started from the Crystallography Open Database's entry 9007542, which PET-MAD relaxed first."], "structure_relaxed_by_PET_MAD": {"cell_angstrom": [[0.0, -6.381, 0.0], [12.595, -3.19, 0.0], [0.0, 0.0, 27.264]], "elements": ["O", "O", "O", "O", "Os", "Os", "Os", "Os", "Os", "Os", "Os", "Os", "O", "O", "O", "O", "O", "O", "O", "O", "O", "O", "O", "O", "O", "O", "O", "O", "Os", "Os", "Os", "Os", "Os", "Os", "Os", "Os", "O", "O", "O", "O", "O", "O", "O", "O", "O", "O", "O", "O", "O", "O", "O", "O", "Os", "Os", "Os", "Os", "Os", "Os", "Os", "Os", "O", "O", "O", "O", "O", "O", "O", "O", "O", "O", "O", "O", "Ir", "Ir", "Ir", "Ir", "Ir", "Ir", "Ir", "Ir", "Ir", "Ir", "Ir", "Ir", "Ir", "Ir", "Ir", "Ir", "Ir", "Ir", "Ir", "Ir", "Ir", "Ir", "Ir", "Ir", "Ir", "Ir", "Ir", "Ir", "Ir", "Ir", "Ir", "Ir", "Ir", "Ir", "Ir", "Ir", "Ir", "Ir", "Ir", "Ir", "Ir", "Ir", "Ir", "Ir"], "positions_angstrom": [[3.146, -6.38, 5.5], [3.146, -3.189, 5.5], [9.443, -6.38, 5.5], [9.443, -3.189, 5.5], [6.294, -6.379, 6.724], [6.294, -3.189, 6.724], [12.592, -6.379, 6.724], [12.592, -9.57, 6.724], [3.145, -4.784, 6.574], [3.145, -1.594, 6.574], [9.443, -4.784, 6.574], [9.443, -7.974, 6.574], [1.191, -4.784, 6.613], [1.191, -1.594, 6.613], [7.489, -4.784, 6.613], [7.489, -7.975, 6.613], [5.1, -4.784, 6.614], [5.1, -1.594, 6.614], [11.398, -4.784, 6.614], [11.398, -7.975, 6.614], [3.147, -6.38, 7.866], [3.147, -3.189, 7.866], [9.444, -6.38, 7.866], [9.444, -3.189, 7.866], [6.297, -6.38, 8.607], [6.297, -3.19, 8.607], [12.595, -6.38, 8.607], [12.595, -9.571, 8.607], [3.149, -6.381, 9.802], [3.149, -3.19, 9.802], [9.447, -6.381, 9.802], [9.447, -3.19, 9.802], [6.298, -4.786, 9.802], [6.298, -1.595, 9.802], [0.0, -1.595, 9.802], [0.0, -4.786, 9.802], [4.356, -4.786, 9.802], [4.356, -1.595, 9.802], [10.654, -4.786, 9.802], [10.654, -7.976, 9.802], [1.941, -4.786, 9.802], [1.941, -1.595, 9.802], [8.239, -4.786, 9.802], [8.239, -7.976, 9.802], [6.317, -6.377, 11.032], [6.299, -3.177, 11.02], [12.614, -6.378, 11.023], [12.617, -9.561, 11.074], [3.148, -6.39, 11.735], [3.137, -3.177, 11.733], [9.421, -6.423, 11.736], [9.448, -3.188, 11.75], [6.309, -6.358, 13.124], [6.293, -3.184, 13.129], [12.596, -6.36, 13.081], [12.592, -9.553, 13.133], [3.157, -4.786, 12.916], [3.166, -1.591, 12.955], [9.466, -4.81, 12.905], [9.471, -8.006, 12.983], [1.212, -4.769, 13.045], [1.219, -1.563, 13.003], [7.522, -4.738, 12.965], [7.505, -7.988, 13.094], [5.092, -4.776, 12.863], [5.112, -1.569, 13.014], [11.398, -4.773, 12.848], [11.405, -7.973, 13.0], [3.268, -6.362, 14.123], [3.162, -3.221, 14.107], [9.485, -6.386, 14.086], [9.643, -3.298, 14.275], [11.366, -10.058, 15.616], [9.824, -6.399, 16.031], [8.667, -10.239, 16.061], [14.111, -10.775, 16.122], [13.154, -8.266, 16.004], [12.338, -12.44, 15.367], [18.469, -12.947, 15.514], [16.518, -9.469, 16.004], [15.622, -13.175, 16.036], [20.118, -11.05, 16.165], [18.882, -15.421, 15.424], [10.354, -11.078, 17.971], [9.241, -8.425, 17.967], [8.003, -5.774, 17.842], [13.832, -12.691, 17.901], [12.569, -9.835, 17.989], [11.471, -7.23, 17.951], [17.242, -13.999, 17.919], [16.029, -11.301, 17.9], [14.922, -8.75, 17.922], [19.508, -12.82, 17.976], [18.329, -10.193, 17.942], [10.915, -9.183, 19.847], [9.77, -6.572, 19.847], [8.625, -10.343, 19.847], [14.351, -10.633, 19.847], [13.206, -8.023, 19.847], [12.06, -11.793, 19.847], [17.786, -12.083, 19.847], [16.641, -9.473, 19.847], [15.496, -13.243, 19.847], [20.076, -10.923, 19.847], [18.931, -14.693, 19.847], [10.343, -11.068, 21.764], [9.198, -8.458, 21.764], [8.053, -5.847, 21.764], [13.778, -12.518, 21.764], [12.633, -9.908, 21.764], [11.488, -7.298, 21.764], [17.213, -13.968, 21.764], [16.068, -11.358, 21.764], [14.923, -8.748, 21.764], [19.503, -12.808, 21.764], [18.358, -10.198, 21.764]]}, "structure_relaxed_by_DFT": {"cell_angstrom": [[0.0, -6.381, 0.0], [12.595, -3.19, 0.0], [0.0, 0.0, 27.264]], "elements": ["O", "O", "O", "O", "Os", "Os", "Os", "Os", "Os", "Os", "Os", "Os", "O", "O", "O", "O", "O", "O", "O", "O", "O", "O", "O", "O", "O", "O", "O", "O", "Os", "Os", "Os", "Os", "Os", "Os", "Os", "Os", "O", "O", "O", "O", "O", "O", "O", "O", "O", "O", "O", "O", "O", "O", "O", "O", "Os", "Os", "Os", "Os", "Os", "Os", "Os", "Os", "O", "O", "O", "O", "O", "O", "O", "O", "O", "O", "O", "O", "Ir", "Ir", "Ir", "Ir", "Ir", "Ir", "Ir", "Ir", "Ir", "Ir", "Ir", "Ir", "Ir", "Ir", "Ir", "Ir", "Ir", "Ir", "Ir", "Ir", "Ir", "Ir", "Ir", "Ir", "Ir", "Ir", "Ir", "Ir", "Ir", "Ir", "Ir", "Ir", "Ir", "Ir", "Ir", "Ir", "Ir", "Ir", "Ir", "Ir", "Ir", "Ir", "Ir", "Ir"], "positions_angstrom": [[3.146, -6.38, 5.5], [3.146, -3.189, 5.5], [9.443, -6.38, 5.5], [9.443, -3.189, 5.5], [6.294, -6.379, 6.724], [6.294, -3.189, 6.724], [12.592, -6.379, 6.724], [12.592, -9.57, 6.724], [3.145, -4.784, 6.574], [3.145, -1.594, 6.574], [9.443, -4.784, 6.574], [9.443, -7.974, 6.574], [1.191, -4.784, 6.613], [1.191, -1.594, 6.613], [7.489, -4.784, 6.613], [7.489, -7.975, 6.613], [5.1, -4.784, 6.614], [5.1, -1.594, 6.614], [11.398, -4.784, 6.614], [11.398, -7.975, 6.614], [3.147, -6.38, 7.866], [3.147, -3.189, 7.866], [9.444, -6.38, 7.866], [9.444, -3.189, 7.866], [6.297, -6.38, 8.607], [6.297, -3.19, 8.607], [12.595, -6.38, 8.607], [12.595, -9.571, 8.607], [3.149, -6.381, 9.802], [3.149, -3.19, 9.802], [9.447, -6.381, 9.802], [9.447, -3.19, 9.802], [6.298, -4.786, 9.802], [6.298, -1.595, 9.802], [0.0, -1.595, 9.802], [0.0, -4.786, 9.802], [4.356, -4.786, 9.802], [4.356, -1.595, 9.802], [10.654, -4.786, 9.802], [10.654, -7.976, 9.802], [1.941, -4.786, 9.802], [1.941, -1.595, 9.802], [8.239, -4.786, 9.802], [8.239, -7.976, 9.802], [6.315, -6.373, 11.034], [6.293, -3.17, 11.018], [12.61, -6.372, 11.012], [12.617, -9.558, 11.056], [3.153, -6.406, 11.71], [3.148, -3.185, 11.711], [9.437, -6.44, 11.709], [9.454, -3.198, 11.724], [6.328, -6.371, 13.14], [6.322, -3.211, 13.086], [12.62, -6.382, 13.073], [12.619, -9.571, 13.174], [3.182, -4.803, 12.87], [3.186, -1.605, 12.917], [9.487, -4.825, 12.862], [9.488, -8.02, 12.942], [1.238, -4.776, 13.03], [1.244, -1.584, 13.011], [7.55, -4.762, 12.934], [7.526, -8.0, 13.087], [5.109, -4.795, 12.857], [5.132, -1.578, 13.008], [11.418, -4.788, 12.847], [11.424, -7.991, 12.984], [3.282, -6.383, 14.056], [3.199, -3.236, 14.046], [9.515, -6.407, 14.022], [9.621, -3.3, 14.185], [11.325, -10.022, 15.538], [9.776, -6.483, 15.949], [8.608, -10.327, 15.944], [14.145, -10.781, 16.024], [13.183, -8.316, 15.91], [12.312, -12.441, 15.396], [18.337, -12.859, 15.469], [16.529, -9.487, 15.923], [15.632, -13.239, 15.949], [20.108, -11.104, 16.045], [18.962, -15.317, 15.481], [10.35, -11.132, 17.836], [9.251, -8.507, 17.819], [8.004, -5.835, 17.752], [13.823, -12.734, 17.76], [12.576, -9.88, 17.858], [11.472, -7.294, 17.816], [17.248, -14.066, 17.811], [16.026, -11.353, 17.778], [14.936, -8.799, 17.828], [19.501, -12.849, 17.858], [18.334, -10.26, 17.803], [10.914, -9.238, 19.725], [9.77, -6.627, 19.725], [8.624, -10.398, 19.725], [14.35, -10.688, 19.725], [13.205, -8.078, 19.725], [12.06, -11.848, 19.725], [17.785, -12.138, 19.725], [16.64, -9.528, 19.725], [15.495, -13.298, 19.725], [20.075, -10.978, 19.725], [18.93, -14.748, 19.725], [10.342, -11.123, 21.642], [9.197, -8.512, 21.642], [8.052, -5.902, 21.642], [13.777, -12.573, 21.642], [12.632, -9.963, 21.642], [11.487, -7.352, 21.642], [17.212, -14.023, 21.642], [16.067, -11.413, 21.642], [14.922, -8.802, 21.642], [19.502, -12.863, 21.642], [18.357, -10.253, 21.642]]}, "notes_on_the_results": {"known_limit": "There is no Hubbard U, and no spin unless the metal is a magnet, so the oxide's metal ions at the cut face may be poorly described. "}, "run_times": ["search of a film's placings with PET-MAD (116 atoms): 95 s on 16 vCPUs (Intel Xeon).", "r²SCAN+rVV10 relaxation of a slab, 5 runs (44 to 116 atoms): 39 to 499 s each on 16 vCPUs (AMD EPYC, Intel Xeon)."]}